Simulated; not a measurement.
{"formula": "La2MnAlO6", "space_group": "P4/mmm", "property": "band gap", "method": {"name": "HSE06, without phonons or spin–orbit coupling", "program": "dft", "known_error": "In our tests HSE06 left no gap in two magnets that are measured to have one of about 1 eV or more."}, "notes": ["The calculation keeps the crystal's symmetry, so it could miss a gap that needs orbitals or charges to order, or atoms to pair.", "The remaining notes are on the crystal's structure and ground state.", "r²SCAN+U can choose the wrong magnetic order, or give one to a crystal that really has none."], "caution": "The crystal's structure or ground state is in some doubt; see the notes after the results.", "structure": {"cell": {"a": 3.844, "c": 7.72}, "sites": [["La", "2g", 0, 0, 0.2537], ["Mn", "1c", 0.5, 0.5, 0], ["Al", "1d", 0.5, 0.5, 0.5], ["O", "2e", 0, 0.5, 0.5], ["O", "2f", 0, 0.5, 0], ["O", "2h", 0.5, 0.5, 0.2598]], "relaxed_in": "r²SCAN+U (U = 1.7 eV on Mn)", "starting_structure": "a calculated one from the Alexandria database"}, "values": {"band_gap_eV": 0.0, "sizes_of_the_largest_moments_within_atomic_spheres_μB": {"Mn": 3.38}}, "ground_state": {"method": "r²SCAN+U", "program": "dft", "energy_above_hull_meV_per_atom": 46, "band_gap_eV": 0.0, "magnetic_order": "antiferromagnetic", "kind_of_order_is_decided_in_this_method": false}, "notes_on_the_results": {"notes": ["The remaining notes are on the crystal's structure and ground state.", "The magnetic order is undecided, since the lowest states are too close to rank with confidence.", "The Mn ions lie on a symmetry axis and, by a rough count from the net moment, may have their d level partly filled, and no run started from a Jahn–Teller distortion that alternates from ion to ion. So r²SCAN+U could have missed a gap that needs such a distortion, or an order of the orbitals or charges.", "The crystal comes out as a metal with its U, which suits insulators: a U favours moments, and an order of charges or orbitals that would open a gap can be missed."]}, "run_times": {"this_property": ["HSE06 single point with band energies (20 atoms, 98 k-points, bands at 3 k-points, spin-polarised): 52 s on 16 vCPUs (AMD EPYC).", "HSE06 single point with band energies (20 atoms, 98 k-points, bands at 3 k-points, spin-polarised): 47 s on 32 vCPUs (AMD EPYC).", "PBEsol+U single point, 2 runs (20 atoms, 16 k-points, spin-polarised): 7 to 10 s each on 4 vCPUs (AMD EPYC).", "PBEsol+U search for the lowest filling of the orbitals (20 atoms, 16 k-points, spin-polarised, light settings): 6 s on 4 vCPUs (AMD EPYC).", "Together these used 40 vCPU-minutes."]}}